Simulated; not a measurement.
{"formula": "Sr3LaMn4O10", "space_group": "Pm", "property": "Bader charges", "method": {"name": "r²SCAN+U (U = 1.7 eV on Mn), with Bader's analysis of the density", "program": "our DFT code", "known_error": "In our tests on over 100 crystals, our DFT code's and VASP's mean charges of an element differed by 0.01 e in the median, and by about 0.3 e at most, in perchlorates, where our DFT code's match a calculation with all the electrons."}, "notes": ["A Bader charge is not an oxidation state: in a salt it's usually smaller, and in an alloy it also counts how the atoms share the space.", "Our own script averages the atoms' charges, and gives any maximum of the density on a bond between two like atoms of a non-metal or metalloid to those atoms.", "Electrons between the atoms, as in an electride, count as an atom's unless the density has a maximum there.", "The remaining notes are on the crystal's structure and ground state.", "r²SCAN+U can choose the wrong magnetic order, or give one to a crystal that really has none."], "caution": "The crystal's structure or ground state is in some doubt; see the notes after the results.", "structure": {"cell": {"a": 5.517, "b": 3.931, "c": 10.678, "beta": 89.93}, "sites": [["Sr", "1a", 0, 0, 0], ["Sr", "1a", 0.0866, 0, 0.51], ["Sr", "1a", 0.4999, 0, 0.7754], ["La", "1a", 0.5981, 0, 0.2765], ["Mn", "1b", 0.0231, 0.5, 0.7608], ["Mn", "1b", 0.068, 0.5, 0.2582], ["Mn", "1b", 0.5211, 0.5, 0.0204], ["Mn", "1b", 0.5632, 0.5, 0.5213], ["O", "1a", 0.0781, 0, 0.2477], ["O", "1a", 0.4992, 0, 0.0446], ["O", "1a", 0.5779, 0, 0.5262], ["O", "1a", 0.9988, 0, 0.7453], ["O", "1b", 0.2468, 0.5, 0.9153], ["O", "1b", 0.2913, 0.5, 0.6386], ["O", "1b", 0.3643, 0.5, 0.352], ["O", "1b", 0.7468, 0.5, 0.8682], ["O", "1b", 0.7822, 0.5, 0.1466], ["O", "1b", 0.8455, 0.5, 0.414]], "relaxed_in": "r²SCAN+U (U = 1.7 eV on Mn)", "starting_structure": "a calculated one from the Materials Project"}, "values": {"mean_charges_e": {"Sr": 1.6, "La": 2.13, "Mn": 1.64, "O": -1.35}, "mean_basin_volumes_Å3": {"Sr": 15.7, "La": 17.3, "Mn": 9.6, "O": 12.9}}, "ground_state": {"method": "r²SCAN+U", "program": "our DFT code", "energy_above_hull_meV_per_atom": 1, "magnetic_order": "ferrimagnetic", "kind_of_order_is_decided_in_this_method": false}, "notes_on_the_results": {"notes": ["The remaining notes are on the crystal's structure and ground state.", "The ground state's Fermi level lies about 1.1 eV above a gap of about 0.3 eV, with 1 electron between them for every 18 atoms.", "The crystal comes out as a metal with its U, which suits insulators: a U favours moments, and an order of charges or orbitals that would open a gap can be missed."]}, "run_times": {"this_property": ["Our DFT code, r²SCAN+U single point with Bader charges (18 atoms, 396 k-points, spin-polarised): 2.1 min on 16 vCPUs (AMD EPYC)."]}}